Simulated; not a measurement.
{"formula": "CsPrSiTe4", "space_group": "P2_1/m", "property": "Bader charges", "method": {"name": "r²SCAN+rVV10, with Bader's analysis of the density", "program": "our DFT code", "known_error": "In our tests on ten compounds of lanthanides with 4f in the core, our DFT code's charge on the lanthanide was 0.03 to 0.08 e higher than VASP's, and no other element's differed by more."}, "notes": ["A Bader charge is not an oxidation state: in a salt it's usually smaller, and in an alloy it also counts how the atoms share the space.", "Our own script averages the atoms' charges, and gives any maximum of the density on a bond between two like atoms of a non-metal or metalloid to those atoms.", "The values leave out spin–orbit coupling.", "The remaining notes are on the crystal's structure and ground state.", "Pr is calculated as trivalent, with its 4f electrons held in the core, so their moment and levels are left out. Its PAW file is pslibrary's, regenerated with an added f projector that was set by agreement with VASP.", "The gap in r²SCAN+rVV10 is typically 20 to 30% too narrow, by our tests.", "With spin–orbit coupling a gap in r²SCAN+rVV10 is usually too narrow, so it needn't be nearer the real one than the gap without.", "The ground state's values with spin–orbit coupling are our DFT code's without it, plus the changes that VASP finds in r²SCAN, since our DFT code can't add it with our PAW files that hold 4f electrons in the core."], "caution": "The crystal's structure or ground state is in some doubt; see the notes after the results.", "structure": {"cell": {"a": 7.182, "b": 7.59, "c": 10.286, "beta": 110.02}, "sites": [["Cs", "2e", 0.2454, 0.25, 0.0601], ["Pr", "2e", 0.2321, 0.25, 0.5519], ["Si", "2e", 0.7955, 0.25, 0.6766], ["Te", "2e", 0.5832, 0.25, 0.4267], ["Te", "2e", 0.6053, 0.25, 0.8383], ["Te", "4f", 0.0257, 0.5095, 0.7146]], "relaxed_in": "r²SCAN+rVV10", "starting_structure": "a calculated one from the Alexandria database"}, "values": {"mean_charges_e": {"Cs": 0.8, "Pr": 1.78, "Si": 0.95, "Te": -0.88}, "mean_basin_volumes_Å3": {"Cs": 40.1, "Pr": 22.8, "Si": 14.8, "Te": 46.3}}, "ground_state": {"method": "r²SCAN+rVV10", "program": "our DFT code", "energy_above_hull_meV_per_atom": 0, "magnetic_order_without_4f_moments": "none"}, "notes_on_the_results": {"notes": ["The remaining notes are on the crystal's structure and ground state.", "The ground state's band edges weren't searched for again with spin–orbit coupling, so its gap with that may be too wide."]}, "run_times": {"this_property": ["Our DFT code, r²SCAN+rVV10 single point with Bader charges (14 atoms, 72 k-points): 21 s on 16 vCPUs (Intel Xeon)."]}}